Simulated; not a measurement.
{"formula": "MnPdO4", "space_group": "P2_1/c", "property": "band gap", "method": {"name": "HSE06, without phonons or spin–orbit coupling", "program": "dft", "known_error": "In our tests on 44 magnetic insulators of 3d metals, HSE06 missed the measured gap, mostly an edge of absorption, by 0.7 eV on average, and was usually too wide."}, "notes": ["Whether the gap is direct is judged in the zone of the magnetic cell, which is twice as large as the crystal's primitive cell and folds its bands.", "HSE06 can hold up moments and open a false gap in a compound that is really a metal, as many with one d electron or a mixed valence are.", "The remaining notes are on the crystal's structure and ground state.", "r²SCAN+U can choose the wrong magnetic order, or give one to a crystal that really has none."], "structure": {"cell": {"a": 5.435, "b": 4.368, "c": 5.418, "beta": 113.27}, "sites": [["Mn", "2a", 0, 0, 0], ["Pd", "2d", 0.5, 0, 0.5], ["O", "4e", 0.1565, 0.2294, 0.3219], ["O", "4e", 0.3194, 0.7216, 0.6586]], "relaxed_in": "r²SCAN+U (U = 1.7 eV on Mn)", "starting_structure": "a calculated one, made by putting other elements into a structure from the Materials Project or the Crystallography Open Database and relaxing it with the learned potential PET-OMat"}, "values": {"band_gap_eV": 1.52, "gap_type": "direct", "least_direct_gap_eV": 1.52, "sizes_of_the_largest_moments_within_atomic_spheres_μB": {"Mn": 2.59}}, "ground_state": {"method": "r²SCAN+U", "program": "dft", "energy_above_hull_meV_per_atom": 22, "band_gap_eV": 0.49, "magnetic_order": "antiferromagnetic"}, "run_times": {"this_property": ["HSE06 single point with band energies (24 atoms, 36 k-points, bands at 8 k-points, spin-polarised): 78 s on 16 vCPUs (AMD EPYC)."]}}